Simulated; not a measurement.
{"series": "Wet etching of Si(OH)F₂–OH, with 3 further water molecules", "what_changes": "the etchant", "about": "These values are gathered from the members' own records, and the series may have further members that aren't given here. A pair of members is compared in the methods that have both. The methods disagree on it if two put it in opposite orders, each by more than any stated margin, and it's otherwise too close to tell if one is within that margin. Signs are counted likewise. A percentage is null where the mean size is within the margin. Agreement between methods doesn't show that they're right.", "quantities": [{"quantity": "the free-energy barrier at 25 °C, in kJ/mol, as the largest rise from the separate reactants, their complex or an intermediate", "methods_and_checks": ["Each cluster is a free molecule, whose name gives the bond that breaks after a dash, or as atoms 1 and 2 of its SMILES, and one step's rate isn't a film's etch rate. The functionals' values are def2-TZVPD single points by PySCF 2.15.1, in SMD water unless another continuum is named, on B3LYP-D4's structures, which a learned potential proposed, and with B3LYP-D4's vibrations. Any CCSD(T) is Psi4 1.11's DLPNO, with MP2's correction to the basis limit and ωB97M-V's solvation. The separate reactants are the cluster alone, and the etchant with its waters, each at 1 mol/L but for water, which is pure. Every method's barrier is along the path whose top is the lowest found by ωB97M-V, though it may start from a minimum beside that path, and every method's highest free energy is on that same path, which needn't be the lowest by the other methods. These calculations missed their check against measurements. ωB97M-V's barriers are 13 kJ/mol (17%) off on average for molecules in water, and order 49 of 53 clearly different pairs rightly, but its differences are about as far off as the measured ones are large. Against films' etch rates it's 27 kJ/mol (30%) off for Si, Ge and their compounds, and 44 (54%) too low for metals' oxides. It orders only 24 of 35 clear pairs of films rightly, and wrongly makes nitride faster than silica in dilute HF, and Ge slower than Si in H₂O₂.", {"for": ["OH⁻", "H₃O⁺ (hydrolysis)"], "about": "Water's own path also runs in such a bath, so a barrier above water's doesn't mean that this etchant slows the step."}, {"for": ["H₃O⁺ (hydrolysis)"], "about": "H₃O⁺ has to stay beside the bond, and one of its own few waters attacks, so its barrier is probably higher than in a bath. "}, {"for": ["two HF", "HF with H₃O⁺", "F⁻ with NH₄⁺", "HF₂⁻ with NH₄⁺", "HF with HCl", "HF with H₃PO₄", "H₃PO₄ with H₃O⁺"], "about": "The etchant's parts start together, and the cost of bringing them together from a dilute bath is left out."}], "members": [{"member": "water", "note": "Associative. Its record lists a doubt.", "ωB97M-V": 29.2, "PBE0-D3(BJ)": 30.1, "r²SCAN-D4": 25.7, "LC-ωPBE-D3(BJ)": 30.7, "CCSD(T)": 38.0, "ωB97M-V in C-PCM": 38.6}, {"member": "OH⁻", "note": "Associative.", "ωB97M-V": 73.7, "PBE0-D3(BJ)": 65.8, "r²SCAN-D4": 62.1, "LC-ωPBE-D3(BJ)": 72.9, "CCSD(T)": 78.0, "ωB97M-V in C-PCM": 67.1}, {"member": "H₃O⁺ (hydrolysis)", "note": "Associative.", "PBE0-D3(BJ)": 61.5, "r²SCAN-D4": 56.6, "LC-ωPBE-D3(BJ)": 65.2, "CCSD(T)": 63.5, "ωB97M-V in C-PCM": 65.3}, {"member": "HF", "note": "Associative. Its record lists a doubt.", "ωB97M-V": 30.2, "PBE0-D3(BJ)": 32.3, "r²SCAN-D4": 24.0, "LC-ωPBE-D3(BJ)": 33.2, "CCSD(T)": 38.3, "ωB97M-V in C-PCM": 37.6}, {"member": "F⁻", "note": "Associative.", "ωB97M-V": 81.3, "PBE0-D3(BJ)": 72.8, "r²SCAN-D4": 66.5, "LC-ωPBE-D3(BJ)": 78.7, "CCSD(T)": 86.2, "ωB97M-V in C-PCM": 76.9}, {"member": "HF₂⁻", "note": "Associative.", "ωB97M-V": 30.4, "PBE0-D3(BJ)": 30.7, "r²SCAN-D4": 26.8, "LC-ωPBE-D3(BJ)": 39.9, "CCSD(T)": 38.5, "ωB97M-V in C-PCM": 28.1}, {"member": "two HF", "note": "Associative. Its zero leaves out the coming together of HF and HF from a dilute bath, whose free energy is +4 kJ/mol by ωB97M-V at 1 mol/L, from three waters round each.", "ωB97M-V": 39.6, "PBE0-D3(BJ)": 42.9, "r²SCAN-D4": 32.3, "LC-ωPBE-D3(BJ)": 44.2, "CCSD(T)": 49.9}, {"member": "H₂F₃⁻", "note": "Associative.", "ωB97M-V": 27.5, "PBE0-D3(BJ)": 31.2, "r²SCAN-D4": 31.0, "LC-ωPBE-D3(BJ)": 33.1, "CCSD(T)": 34.0, "ωB97M-V in C-PCM": 33.9}, {"member": "HF with H₃O⁺", "note": "Associative. Its zero leaves out the coming together of HF and H₃O⁺ from a dilute bath, whose free energy is +21 kJ/mol by ωB97M-V at 1 mol/L, from three waters round each.", "ωB97M-V": 44.8, "PBE0-D3(BJ)": 48.0, "r²SCAN-D4": 43.0, "LC-ωPBE-D3(BJ)": 50.3, "CCSD(T)": 51.1, "ωB97M-V in C-PCM": 54.2}, {"member": "F⁻ with NH₄⁺", "note": "Associative. Its zero leaves out the coming together of F⁻ and NH₄⁺ from a dilute bath, whose free energy is −6 kJ/mol by ωB97M-V at 1 mol/L, from three waters round each.", "ωB97M-V": 55.5, "PBE0-D3(BJ)": 50.2, "r²SCAN-D4": 45.6, "LC-ωPBE-D3(BJ)": 58.3, "CCSD(T)": 58.4, "ωB97M-V in C-PCM": 54.3}, {"member": "HF₂⁻ with NH₄⁺", "note": "Associative. Its zero leaves out the coming together of HF₂⁻ and NH₄⁺ from a dilute bath, whose free energy is +11 kJ/mol by ωB97M-V at 1 mol/L, from three waters round each.", "ωB97M-V": 33.3, "PBE0-D3(BJ)": 37.0, "r²SCAN-D4": 35.5, "LC-ωPBE-D3(BJ)": 41.2, "CCSD(T)": 30.3, "ωB97M-V in C-PCM": 32.7}, {"member": "HF with HCl", "note": "Associative. Its zero leaves out the coming together of Cl⁻, H₃O⁺ and HF from a dilute bath, whose free energy is +45 kJ/mol by ωB97M-V at 1 mol/L, from three waters round each.", "ωB97M-V": 39.7, "PBE0-D3(BJ)": 42.8, "r²SCAN-D4": 37.4, "LC-ωPBE-D3(BJ)": 45.1, "CCSD(T)": 43.6, "ωB97M-V in C-PCM": 46.0}, {"member": "HF with H₃PO₄", "note": "Associative. Its zero leaves out the coming together of HF and H₃PO₄ from a dilute bath, whose free energy is +3 kJ/mol by ωB97M-V at 1 mol/L, from three waters round each. Its record lists a doubt.", "ωB97M-V": 32.6, "PBE0-D3(BJ)": 34.5, "r²SCAN-D4": 25.4, "LC-ωPBE-D3(BJ)": 36.2, "ωB97M-V in C-PCM": 43.5}, {"member": "H₃PO₄", "note": "Associative.", "ωB97M-V": 34.5, "PBE0-D3(BJ)": 34.5, "r²SCAN-D4": 29.0, "LC-ωPBE-D3(BJ)": 38.4, "ωB97M-V in C-PCM": 30.8}, {"member": "H₂PO₄⁻", "note": "Associative.", "ωB97M-V": 37.0, "PBE0-D3(BJ)": 46.5, "r²SCAN-D4": 42.1, "LC-ωPBE-D3(BJ)": 41.4, "ωB97M-V in C-PCM": 43.5}, {"member": "H₃PO₄ with H₃O⁺", "note": "Associative. Its zero leaves out the coming together of H₃PO₄ and H₃O⁺ from a dilute bath, whose free energy is +10 kJ/mol by ωB97M-V at 1 mol/L, from three waters round each.", "ωB97M-V": 51.1, "PBE0-D3(BJ)": 50.4, "r²SCAN-D4": 47.8, "LC-ωPBE-D3(BJ)": 55.8, "ωB97M-V in C-PCM": 65.5}, {"member": "HO₂⁻, keeping its O–O bond", "note": "Associative.", "ωB97M-V": 91.2, "PBE0-D3(BJ)": 87.4, "r²SCAN-D4": 82.5, "LC-ωPBE-D3(BJ)": 94.9, "CCSD(T)": 94.2, "ωB97M-V in C-PCM": 90.3}]}, {"quantity": "the path's highest free energy above the separate reactants at 25 °C, in kJ/mol", "methods_and_checks": ["Each cluster is a free molecule, whose name gives the bond that breaks after a dash, or as atoms 1 and 2 of its SMILES, and one step's rate isn't a film's etch rate. The functionals' values are def2-TZVPD single points by PySCF 2.15.1, in SMD water unless another continuum is named, on B3LYP-D4's structures, which a learned potential proposed, and with B3LYP-D4's vibrations. Any CCSD(T) is Psi4 1.11's DLPNO, with MP2's correction to the basis limit and ωB97M-V's solvation. The separate reactants are the cluster alone, and the etchant with its waters, each at 1 mol/L but for water, which is pure. Every method's barrier is along the path whose top is the lowest found by ωB97M-V, though it may start from a minimum beside that path, and every method's highest free energy is on that same path, which needn't be the lowest by the other methods. These calculations missed their check against measurements. ωB97M-V's barriers are 13 kJ/mol (17%) off on average for molecules in water, and order 49 of 53 clearly different pairs rightly, but its differences are about as far off as the measured ones are large. Against films' etch rates it's 27 kJ/mol (30%) off for Si, Ge and their compounds, and 44 (54%) too low for metals' oxides. It orders only 24 of 35 clear pairs of films rightly, and wrongly makes nitride faster than silica in dilute HF, and Ge slower than Si in H₂O₂.", {"for": ["OH⁻", "H₃O⁺ (hydrolysis)"], "about": "Water's own path also runs in such a bath, so a barrier above water's doesn't mean that this etchant slows the step."}, {"for": ["H₃O⁺ (hydrolysis)"], "about": "H₃O⁺ has to stay beside the bond, and one of its own few waters attacks, so its barrier is probably higher than in a bath. "}, {"for": ["two HF", "HF with H₃O⁺", "F⁻ with NH₄⁺", "HF₂⁻ with NH₄⁺", "HF with HCl", "HF with H₃PO₄", "H₃PO₄ with H₃O⁺"], "about": "The etchant's parts start together, and the cost of bringing them together from a dilute bath is left out."}], "members": [{"member": "water", "ωB97M-V": 29.2, "PBE0-D3(BJ)": 30.0, "r²SCAN-D4": 24.2, "LC-ωPBE-D3(BJ)": 30.7, "CCSD(T)": 38.0, "ωB97M-V in C-PCM": 38.6}, {"member": "OH⁻", "ωB97M-V": 19.0, "PBE0-D3(BJ)": 19.5, "r²SCAN-D4": 10.3, "LC-ωPBE-D3(BJ)": 25.1, "CCSD(T)": 24.5, "ωB97M-V in C-PCM": 10.0}, {"member": "H₃O⁺ (hydrolysis)", "PBE0-D3(BJ)": 61.5, "r²SCAN-D4": 56.6, "LC-ωPBE-D3(BJ)": 65.2, "CCSD(T)": 63.5, "ωB97M-V in C-PCM": 65.3}, {"member": "HF", "ωB97M-V": 30.2, "PBE0-D3(BJ)": 32.3, "r²SCAN-D4": 24.0, "LC-ωPBE-D3(BJ)": 33.2, "CCSD(T)": 38.3, "ωB97M-V in C-PCM": 37.6}, {"member": "F⁻", "ωB97M-V": 67.7, "PBE0-D3(BJ)": 63.7, "r²SCAN-D4": 51.6, "LC-ωPBE-D3(BJ)": 73.2, "CCSD(T)": 72.6, "ωB97M-V in C-PCM": 57.8}, {"member": "HF₂⁻", "ωB97M-V": 30.4, "PBE0-D3(BJ)": 30.7, "r²SCAN-D4": 21.0, "LC-ωPBE-D3(BJ)": 39.9, "CCSD(T)": 38.5, "ωB97M-V in C-PCM": 24.6}, {"member": "two HF", "ωB97M-V": 39.6, "PBE0-D3(BJ)": 42.9, "r²SCAN-D4": 32.3, "LC-ωPBE-D3(BJ)": 44.2, "CCSD(T)": 49.9}, {"member": "H₂F₃⁻", "ωB97M-V": 27.5, "PBE0-D3(BJ)": 27.8, "r²SCAN-D4": 15.3, "LC-ωPBE-D3(BJ)": 33.1, "CCSD(T)": 34.0, "ωB97M-V in C-PCM": 33.9}, {"member": "HF with H₃O⁺", "ωB97M-V": 44.8, "PBE0-D3(BJ)": 48.0, "r²SCAN-D4": 43.0, "LC-ωPBE-D3(BJ)": 50.3, "CCSD(T)": 51.1, "ωB97M-V in C-PCM": 54.2}, {"member": "F⁻ with NH₄⁺", "ωB97M-V": 52.5, "PBE0-D3(BJ)": 48.5, "r²SCAN-D4": 41.1, "LC-ωPBE-D3(BJ)": 58.3, "CCSD(T)": 58.4, "ωB97M-V in C-PCM": 41.5}, {"member": "HF₂⁻ with NH₄⁺", "ωB97M-V": 26.7, "PBE0-D3(BJ)": 31.7, "r²SCAN-D4": 22.8, "LC-ωPBE-D3(BJ)": 34.6, "CCSD(T)": 30.3, "ωB97M-V in C-PCM": 28.6}, {"member": "HF with HCl", "ωB97M-V": 39.7, "PBE0-D3(BJ)": 42.8, "r²SCAN-D4": 37.4, "LC-ωPBE-D3(BJ)": 45.1, "CCSD(T)": 43.6, "ωB97M-V in C-PCM": 46.0}, {"member": "HF with H₃PO₄", "ωB97M-V": 32.6, "PBE0-D3(BJ)": 34.5, "r²SCAN-D4": 25.4, "LC-ωPBE-D3(BJ)": 36.2, "ωB97M-V in C-PCM": 43.5}, {"member": "H₃PO₄", "ωB97M-V": 34.5, "PBE0-D3(BJ)": 34.5, "r²SCAN-D4": 29.0, "LC-ωPBE-D3(BJ)": 38.4, "ωB97M-V in C-PCM": 30.8}, {"member": "H₂PO₄⁻", "ωB97M-V": 26.7, "PBE0-D3(BJ)": 27.6, "r²SCAN-D4": 22.7, "LC-ωPBE-D3(BJ)": 29.4, "ωB97M-V in C-PCM": 22.3}, {"member": "H₃PO₄ with H₃O⁺", "ωB97M-V": 51.1, "PBE0-D3(BJ)": 50.4, "r²SCAN-D4": 47.8, "LC-ωPBE-D3(BJ)": 55.8, "ωB97M-V in C-PCM": 65.5}, {"member": "HO₂⁻, keeping its O–O bond", "ωB97M-V": 50.3, "PBE0-D3(BJ)": 50.8, "r²SCAN-D4": 43.3, "LC-ωPBE-D3(BJ)": 57.8, "CCSD(T)": 56.5, "ωB97M-V in C-PCM": 42.6}]}, {"quantity": "the free energy of the whole reaction with the neutral reagent, between separate molecules with no explicit water at 25 °C, in kJ/mol", "methods_and_checks": ["Each cluster is a free molecule, whose name gives the bond that breaks after a dash, or as atoms 1 and 2 of its SMILES, and one step's rate isn't a film's etch rate. The functionals' values are def2-TZVPD single points by PySCF 2.15.1, in SMD water unless another continuum is named, on B3LYP-D4's structures, which a learned potential proposed, and with B3LYP-D4's vibrations. Any CCSD(T) is Psi4 1.11's DLPNO, with MP2's correction to the basis limit and ωB97M-V's solvation. The separate reactants are the cluster alone, and the etchant with its waters, each at 1 mol/L but for water, which is pure.", "Against eight measured equilibria, ωB97M-V's net reactions are 28 kJ/mol (109%) too favourable for the four in which HF replaces a borate's OH, and 6 (47%) off on average for the rest.", {"for": ["HF"], "about": "Against the NBS tables (Wagman et al., J. Phys. Chem. Ref. Data 11, Suppl. 2, 1982), ωB97M-V in SMD hydrates a lone HF 14 kJ/mol (43%) too weakly, and a water 4 kJ/mol (16%) too strongly, which by itself makes the side with HF too high."}], "members": [{"member": "HF", "ωB97M-V": -19.9, "PBE0-D3(BJ)": -18.9, "r²SCAN-D4": -22.8, "LC-ωPBE-D3(BJ)": -18.0, "CCSD(T)": -22.4, "ωB97M-V in C-PCM": -17.2}, {"member": "H₃PO₄", "ωB97M-V": 21.8, "PBE0-D3(BJ)": 21.1, "r²SCAN-D4": 22.2, "LC-ωPBE-D3(BJ)": 19.9, "CCSD(T)": 19.3, "ωB97M-V in C-PCM": 22.7}], "agreement": {"margin": 4.0, "all methods": {"on_each_member's_sign": {"agree": 2, "disagree": 0}, "on_each_pair's_order": {"agree": 1, "disagree": 0}}, "PBE0-D3(BJ) against ωB97M-V": {"on_each_member's_sign": {"agree": 2, "disagree": 0}, "on_each_pair's_order": {"agree": 1, "disagree": 0}, "mean_difference": 0.15, "mean_absolute_difference_as_percent_of_the_mean_size": 4.1, "mean_absolute_difference_in_changes_between_members_as_percent_of_their_mean_size": 4.1}, "r²SCAN-D4 against ωB97M-V": {"on_each_member's_sign": {"agree": 2, "disagree": 0}, "on_each_pair's_order": {"agree": 1, "disagree": 0}, "mean_difference": -1.25, "mean_absolute_difference_as_percent_of_the_mean_size": 7.9, "mean_absolute_difference_in_changes_between_members_as_percent_of_their_mean_size": 7.9}, "LC-ωPBE-D3(BJ) against ωB97M-V": {"on_each_member's_sign": {"agree": 2, "disagree": 0}, "on_each_pair's_order": {"agree": 1, "disagree": 0}, "mean_difference": 0.0, "mean_absolute_difference_as_percent_of_the_mean_size": 9.1, "mean_absolute_difference_in_changes_between_members_as_percent_of_their_mean_size": 9.1}, "CCSD(T) against ωB97M-V": {"on_each_member's_sign": {"agree": 2, "disagree": 0}, "on_each_pair's_order": {"agree": 1, "disagree": 0}, "mean_difference": -2.5, "mean_absolute_difference_as_percent_of_the_mean_size": 12.0, "mean_absolute_difference_in_changes_between_members_as_percent_of_their_mean_size": 0.0}, "ωB97M-V in C-PCM against ωB97M-V": {"on_each_member's_sign": {"agree": 2, "disagree": 0}, "on_each_pair's_order": {"agree": 1, "disagree": 0}, "mean_difference": 1.8, "mean_absolute_difference_as_percent_of_the_mean_size": 8.6, "mean_absolute_difference_in_changes_between_members_as_percent_of_their_mean_size": 4.3}}}]}